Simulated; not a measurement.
{"formula": "YP5O14", "space_group": "C2/c", "property": "dielectric response", "method": {"name": "r²SCAN perturbation theory, at 0 K", "program": "dft", "known_error": "In our tests against measurements, in r²SCAN, electronic permittivities of main-group and closed-shell compounds were typically 4% too high (65 crystals), and static ones under 20 were 4% off (85, mostly measured at room temperature)."}, "notes": ["The indices and the reflectance, at normal incidence, hold well below the gap and above the vibrations, and the polarisability is by Clausius and Mossotti's relation. A single permittivity is a mean over directions, and the single index and the reflectance follow from the mean electronic permittivity. The principal indices are listed lowest first, and the birefringence is their spread.", "Tensors have x along a and y in the plane of a and b, and a Born tensor is that of the atom at its site's listed position, with a row for each direction of the field. An element's sites are numbered in the structure's order.", "The listed frequencies are harmonic, at Γ and transverse, with each degenerate set given once. Stability away from Γ wasn't calculated.", "The remaining notes are on the crystal's structure and ground state.", "The gap in r²SCAN is typically 20 to 30% too narrow, by our tests."], "structure": {"cell": {"a": 12.919, "b": 12.791, "c": 12.467, "beta": 91.43}, "sites": [["Y", "4e", 0, 0.0201, 0.25], ["Y", "4e", 0, 0.4684, 0.25], ["P", "8f", 0.0239, 0.3486, 0.5336], ["P", "8f", 0.146, 0.034, 0.9996], ["P", "8f", 0.1488, 0.1683, 0.6029], ["P", "8f", 0.1779, 0.2483, 0.2605], ["P", "8f", 0.1823, 0.3632, 0.8906], ["O", "8f", 0.0239, 0.3983, 0.4273], ["O", "8f", 0.0602, 0.4028, 0.6327], ["O", "8f", 0.0769, 0.0655, 0.087], ["O", "8f", 0.0855, 0.2393, 0.5223], ["O", "8f", 0.0899, 0.1287, 0.693], ["O", "8f", 0.0918, 0.3019, 0.9437], ["O", "8f", 0.113, 0.038, 0.8863], ["O", "8f", 0.1161, 0.1549, 0.2844], ["O", "8f", 0.1291, 0.3491, 0.2322], ["O", "8f", 0.1527, 0.4516, 0.8219], ["O", "8f", 0.1935, 0.0822, 0.5273], ["O", "8f", 0.2419, 0.2731, 0.8348], ["O", "8f", 0.2441, 0.2375, 0.636], ["O", "8f", 0.2496, 0.3966, 0.9916]], "relaxed_in": "r²SCAN", "starting_structure": "a calculated one from the Materials Project"}, "values": {"static_permittivity": 5.81, "electronic_permittivity": 2.56, "ionic_permittivity": 3.25, "refractive_index": 1.6, "principal_refractive_indices": [1.59, 1.602, 1.607], "birefringence": 0.017, "reflectance_below_the_gap": 0.053, "electronic_polarisability_Å3_per_formula_unit": 21.0, "static_permittivity_tensor": [[5.98, 0, 0.22], [0, 5.74, 0], [0.22, 0, 5.72]], "electronic_permittivity_tensor": [[2.55, 0, 0.03], [0, 2.57, 0], [0.03, 0, 2.56]], "born_charges_e": [{"site": "Y1", "mean": 4.18, "tensor": [[4.03, 0, -0.2], [0, 3.95, 0], [0.08, 0, 4.55]]}, {"site": "Y2", "mean": 4.19, "tensor": [[3.79, 0, 0.23], [0, 4.38, 0], [0.34, 0, 4.41]]}, {"site": "P1", "mean": 3.58, "tensor": [[3.75, -0.22, -0.32], [-0.5, 3.55, 0.19], [-0.05, -0.55, 3.44]]}, {"site": "P2", "mean": 3.57, "tensor": [[3.49, 0.42, 0.18], [0.07, 3.68, -0.08], [0.58, -0.09, 3.54]]}, {"site": "P3", "mean": 3.69, "tensor": [[3.65, 0.22, 0.35], [-0.29, 4.14, -0.22], [0.25, 0.36, 3.28]]}, {"site": "P4", "mean": 3.78, "tensor": [[4.03, -0.08, 0.19], [-0.09, 3.67, 0.68], [-0.13, 0.16, 3.64]]}, {"site": "P5", "mean": 3.63, "tensor": [[4.13, -0.05, 0.22], [-0.03, 3.42, 0.4], [-0.34, 0.28, 3.34]]}, {"site": "O1", "mean": -1.53, "tensor": [[-1.0, -0.02, 0.1], [0.07, -1.28, 0.5], [-0.02, 0.59, -2.31]]}, {"site": "O2", "mean": -1.5, "tensor": [[-1.11, 0.06, -0.07], [0.12, -1.56, -0.72], [-0.04, -0.45, -1.84]]}, {"site": "O3", "mean": -1.5, "tensor": [[-1.52, -0.02, 0.61], [0.07, -1.11, -0.15], [0.38, -0.05, -1.86]]}, {"site": "O4", "mean": -1.76, "tensor": [[-1.56, 1.08, -0.37], [1.05, -2.48, 0.52], [-0.35, 0.49, -1.23]]}, {"site": "O5", "mean": -1.43, "tensor": [[-1.33, -0.44, 0.36], [-0.42, -1.57, 0.43], [0.32, 0.31, -1.38]]}, {"site": "O6", "mean": -1.67, "tensor": [[-2.84, -0.09, 0.68], [-0.14, -1.08, 0.17], [0.6, 0.14, -1.09]]}, {"site": "O7", "mean": -1.55, "tensor": [[-1.29, -0.14, -0.61], [-0.06, -1.02, -0.09], [-0.62, -0.15, -2.32]]}, {"site": "O8", "mean": -1.56, "tensor": [[-1.66, -0.84, 0.06], [-0.71, -1.98, -0.05], [0.06, 0.05, -1.05]]}, {"site": "O9", "mean": -1.62, "tensor": [[-1.68, 0.9, -0.12], [0.77, -2.1, 0.07], [-0.06, 0.12, -1.06]]}, {"site": "O10", "mean": -1.41, "tensor": [[-1.53, 0.44, -0.41], [0.38, -1.47, 0.33], [-0.25, 0.31, -1.24]]}, {"site": "O11", "mean": -1.67, "tensor": [[-1.01, -0.04, 0.1], [-0.07, -2.7, -0.84], [0.09, -0.77, -1.32]]}, {"site": "O12", "mean": -1.77, "tensor": [[-1.83, 0.69, 0.86], [0.8, -1.61, -0.84], [1.05, -0.75, -1.86]]}, {"site": "O13", "mean": -1.77, "tensor": [[-2.31, -0.7, -1.02], [-0.67, -1.28, -0.44], [-1.0, -0.43, -1.72]]}, {"site": "O14", "mean": -1.7, "tensor": [[-2.28, -0.81, -0.8], [-0.85, -1.36, -0.43], [-0.69, -0.35, -1.45]]}], "infrared_active_frequencies_cm-1": [63, 77, 80, 83, 92, 98, 100, 113, 114, 117, 134, 139, 140, 146, 157, 161, 166, 170, 185, 185, 188, 194, 195, 199, 202, 207, 211, 222, 228, 230, 236, 238, 243, 252, 257, 269, 274, 284, 290, 306, 308, 314, 329, 345, 345, 349, 359, 370, 384, 390, 395, 400, 401, 414, 422, 434, 439, 444, 454, 454, 457, 465, 467, 473, 484, 510, 517, 520, 533, 542, 545, 551, 554, 556, 564, 575, 580, 648, 667, 680, 687, 722, 723, 736, 742, 756, 757, 771, 775, 927, 928, 954, 987, 990, 1023, 1025, 1053, 1072, 1079, 1091, 1101, 1151, 1154, 1162, 1164, 1173, 1181, 1284, 1286, 1291, 1296, 1309, 1313, 1318, 1330, 1383, 1401], "permittivity_that_each_adds": [0.01, 0.01, 0.01, 0.03, 0.0, 0.0, 0.0, 0.02, 0.0, 0.0, 0.0, 0.0, 0.0, 0.0, 0.0, 0.06, 0.13, 0.0, 0.0, 0.04, 0.16, 0.16, 0.21, 0.04, 0.08, 0.24, 0.02, 0.0, 0.05, 0.03, 0.02, 0.02, 0.03, 0.05, 0.0, 0.01, 0.0, 0.0, 0.0, 0.05, 0.01, 0.01, 0.0, 0.0, 0.04, 0.01, 0.02, 0.08, 0.01, 0.0, 0.01, 0.02, 0.01, 0.05, 0.02, 0.05, 0.1, 0.03, 0.02, 0.05, 0.01, 0.0, 0.17, 0.17, 0.02, 0.0, 0.0, 0.0, 0.0, 0.0, 0.0, 0.01, 0.0, 0.04, 0.01, 0.01, 0.02, 0.0, 0.0, 0.0, 0.06, 0.01, 0.04, 0.0, 0.02, 0.01, 0.01, 0.01, 0.01, 0.05, 0.08, 0.04, 0.09, 0.05, 0.02, 0.02, 0.0, 0.01, 0.0, 0.0, 0.03, 0.0, 0.0, 0.01, 0.0, 0.01, 0.0, 0.02, 0.01, 0.02, 0.0, 0.03, 0.03, 0.01, 0.03, 0.0, 0.0], "other_optical_frequencies_cm-1": [54, 63, 67, 78, 79, 82, 82, 94, 103, 117, 117, 126, 129, 131, 132, 137, 144, 147, 159, 165, 169, 175, 182, 186, 189, 189, 190, 201, 208, 212, 217, 225, 232, 235, 237, 240, 253, 267, 272, 273, 289, 292, 302, 304, 331, 333, 344, 345, 351, 358, 361, 375, 395, 397, 400, 403, 419, 421, 434, 446, 452, 458, 459, 465, 475, 484, 485, 493, 508, 515, 517, 530, 538, 543, 548, 551, 563, 570, 577, 584, 661, 679, 702, 713, 720, 733, 745, 749, 750, 753, 767, 768, 925, 926, 952, 992, 1002, 1030, 1032, 1036, 1082, 1087, 1092, 1099, 1151, 1154, 1162, 1168, 1174, 1178, 1289, 1298, 1301, 1306, 1307, 1309, 1312, 1327, 1330, 1353], "highest_polar_longitudinal_frequency_cm-1": 1401}, "ground_state": {"method": "r²SCAN", "program": "dft", "energy_above_hull_meV_per_atom": 0, "magnetic_order": "none"}, "notes_on_the_results": {"notes": ["Of the 3.25 that the ions add to the mean permittivity, 0.24 comes from the vibration at 207 cm⁻¹ (kinetic energy 47% Y and 45% O). The lowest vibration that adds 0.1 or more is at 166 cm⁻¹ (61% O, 20% P and 18% Y), and adds 0.13. The polar vibrations' mean frequency, weighted by what each adds and taken over inverse squares, is 273 cm⁻¹. That leaves out those under 146 cm⁻¹, which together add only 0.10.", "The lowest optical vibration's kinetic energy is 66% O and 25% P, and the highest one's 56% O and 44% P.", "The structure's symmetry forbids piezoelectricity."]}, "run_times": {"this_property": ["r²SCAN DFPT Γ-point phonons, permittivity and Born charges with their ground state (80 atoms, 12 k-points, further k-points of its own for the field's response): 7.9 min on 16 vCPUs (AMD EPYC)."]}}